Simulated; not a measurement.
{"formula": "Tl3ScPu2Te6", "space_group": "C2/m", "property": "altermagnetism and spin splitting", "method": {"name": "r²SCAN+rVV10", "program": "dft", "known_error": "Its classing of a given order agreed with a second analysis for all 137 antiferromagnets in our tests, so it is as sure as the calculated order and structure."}, "notes": ["In the calculated order, spins are opposed in all of the Pu–Pu pairs at 4.42 Å and in none at 4.44 Å. The real crystal's pattern can be another.", "The values leave out spin–orbit coupling.", "The remaining notes are on the crystal's structure and ground state.", "A partly filled 5f shell has several states in r²SCAN, and a calculation can end in one that is up to 0.1 eV per atom above the lowest, with another gap and another ranking of the magnetic orders.", "The moments on plutonium are the spins alone, without the orbital moment, which opposes the spin and is usually as large or larger. The real moments on plutonium, and their order, may be quite different, or they may vanish. With five 5f electrons plutonium's real moment is about 1 μB at most, and with six it is zero, so a larger spin here doesn't mean a larger real moment.", "The ground state's band edges weren't searched for again with spin–orbit coupling, so its gap with that may be too wide. The ground state's two gaps alone don't show whether spin–orbit coupling has inverted the bands.", "r²SCAN+rVV10 can choose the wrong magnetic order, or give one to a crystal that really has none."], "caution": "The crystal's structure or ground state is in some doubt; see the notes after the results.", "structure": {"cell": {"a": 7.645, "b": 13.374, "c": 8.401, "beta": 108.02}, "sites": [["Tl", "2a", 0, 0, 0], ["Tl", "4g", 0, 0.3268, 0], ["Sc", "2d", 0, 0.5, 0.5], ["Pu", "4h", 0, 0.1654, 0.5], ["Te", "4i", 0.2557, 0, 0.7179], ["Te", "8j", 0.2286, 0.3417, 0.7117]], "relaxed_in": "r²SCAN+rVV10", "starting_structure": "a calculated one from the Alexandria database"}, "values": {"is_altermagnet": false, "largest_spin_moment_within_a_sphere_μB": 4.98}, "ground_state": {"method": "r²SCAN+rVV10", "program": "dft", "energy_above_hull_meV_per_atom": 4, "magnetic_order": "antiferromagnetic"}, "notes_on_the_results": {"notes": ["It isn't an altermagnet, since a translation takes one spin's atoms to the other's, which makes the two spins' bands the same at every k-point. None of the orders that were searched is one.", "The remaining notes are on the crystal's structure and ground state.", "In r²SCAN+rVV10, a gap as narrow as this crystal's is often half the real one, or less."]}}